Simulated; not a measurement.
{"series": "A free film of polar orthorhombic (Pca2₁) ZrO2 with (001) faces, 6 layers of cations thick, at -3% biaxial strain", "what_changes": "what cancels the polarisation's bound charge", "about": "These values are gathered from the members' own records, and the series may have further members that aren't given here. A pair of members is compared in the methods that have both. The methods disagree on it if two put it in opposite orders, each by more than any stated margin, and it's otherwise too close to tell if one is within that margin. Signs are counted likewise. A percentage is null where the mean size is within the margin. Agreement between methods doesn't show that they're right.", "quantities": [{"quantity": "the film's gap, in eV", "methods_and_checks": [{"for": ["nothing"], "about": "Single points, in VASP unless another code is named, on r²SCAN+rVV10 structures that the learned potential PET-MAD searched, at 0 K with static nuclei. One-shot HSE06 is HSE06's energy and levels on r²SCAN+rVV10's orbitals, without self-consistency. The crystals' ionisation energies in HSE06, one-shot or self-consistent, against 9 from photoemission on oxides and GaN: 7% off on average (our mark is 10%), and 3 are too large in size; the changes between them are 71% off (mark 50%), and 24 of 27 go the right way. This missed our marks. A search with twice the effort, from another seed, found a lower form, by over 0.02 J/m², in 0 of 40 bare films that keep their phase. The largest gain was 0.00 J/m², or 0% of their mean surface energy. The records give the forms so found, but a film with no such start may have missed as much. One-shot gaps are wider than self-consistent ones by 10% in TiO2, 32% in CeO2, and within 5% of them in our other compounds that had both."}, {"for": ["1 × (OH⁻ added on the polarisation's positive face and H⁺ added on its negative one)"], "about": "Single points, in VASP unless another code is named, on r²SCAN+rVV10 structures that the learned potential PET-MAD searched, at 0 K with static nuclei. One-shot HSE06 is HSE06's energy and levels on r²SCAN+rVV10's orbitals, without self-consistency. The crystals' ionisation energies in HSE06, one-shot or self-consistent, against 9 from photoemission on oxides and GaN: 7% off on average (our mark is 10%), and 3 are too large in size; the changes between them are 71% off (mark 50%), and 24 of 27 go the right way. This missed our marks. A search with twice the effort, from another seed, found a lower form, by over 0.02 J/m², in 3 of 34 films with an ending or moved ions that keep their phase. The largest gain was 0.09 J/m², or 8% of their mean surface energy. The records give the forms so found, but a film with no such start may have missed as much. With hydrogen on the faces, the levels depend on which of several nearly tied arrangements is lowest. In 33 of our first 94 watered films with several forms, those within 0.1 eV of each other differed by over 0.5 eV in the vacuum's step, and by up to 1.9 eV, or 30% of an ionisation energy. One-shot gaps are wider than self-consistent ones by 10% in TiO2, 32% in CeO2, and within 5% of them in our other compounds that had both."}], "members": [{"member": "nothing", "note": "It has left its phase, as it was cut, and its middle fits the tetragonal (P4₂/nmc) crystal.", "r²SCAN+rVV10": 4.07, "one-shot HSE06": 5.29, "HSE06": 5.17}, {"member": "1 × (OH⁻ added on the polarisation's positive face and H⁺ added on its negative one)", "r²SCAN+rVV10": 3.04, "one-shot HSE06": 4.3, "HSE06": 4.26}], "agreement": {"margin": 0.05, "all methods": {"on_each_member's_sign": {"agree": 2, "disagree": 0}, "on_each_pair's_order": {"agree": 1, "disagree": 0}}, "one-shot HSE06 against r²SCAN+rVV10": {"on_each_member's_sign": {"agree": 2, "disagree": 0}, "on_each_pair's_order": {"agree": 1, "disagree": 0}, "mean_difference": 1.24, "mean_absolute_difference_as_percent_of_the_mean_size": 34.9, "mean_absolute_difference_in_changes_between_members_as_percent_of_their_mean_size": 3.9}, "HSE06 against r²SCAN+rVV10": {"on_each_member's_sign": {"agree": 2, "disagree": 0}, "on_each_pair's_order": {"agree": 1, "disagree": 0}, "mean_difference": 1.16, "mean_absolute_difference_as_percent_of_the_mean_size": 32.6, "mean_absolute_difference_in_changes_between_members_as_percent_of_their_mean_size": 11.7}}}, {"quantity": "the vacuum's level beside the polarisation's negative face, over that beside its positive one, in eV", "methods_and_checks": [{"for": ["nothing"], "about": "Single points, in VASP unless another code is named, on r²SCAN+rVV10 structures that the learned potential PET-MAD searched, at 0 K with static nuclei. One-shot HSE06 is HSE06's energy and levels on r²SCAN+rVV10's orbitals, without self-consistency. It hasn't been checked against measurements. A search with twice the effort, from another seed, found a lower form, by over 0.02 J/m², in 0 of 40 bare films that keep their phase. The largest gain was 0.00 J/m², or 0% of their mean surface energy. The records give the forms so found, but a film with no such start may have missed as much."}, {"for": ["1 × (OH⁻ added on the polarisation's positive face and H⁺ added on its negative one)"], "about": "Single points, in VASP unless another code is named, on r²SCAN+rVV10 structures that the learned potential PET-MAD searched, at 0 K with static nuclei. One-shot HSE06 is HSE06's energy and levels on r²SCAN+rVV10's orbitals, without self-consistency. It hasn't been checked against measurements. A search with twice the effort, from another seed, found a lower form, by over 0.02 J/m², in 3 of 34 films with an ending or moved ions that keep their phase. The largest gain was 0.09 J/m², or 8% of their mean surface energy. The records give the forms so found, but a film with no such start may have missed as much. With hydrogen on the faces, the levels depend on which of several nearly tied arrangements is lowest. In 33 of our first 94 watered films with several forms, those within 0.1 eV of each other differed by over 0.5 eV in the vacuum's step, and by up to 1.9 eV, or 30% of an ionisation energy."}], "members": [{"member": "nothing", "note": "It has left its phase, as it was cut, and its middle fits the tetragonal (P4₂/nmc) crystal.", "r²SCAN+rVV10": 0.0, "r²SCAN": 0.0, "PBEsol": 0.0, "LDA": 0.0}, {"member": "1 × (OH⁻ added on the polarisation's positive face and H⁺ added on its negative one)", "r²SCAN+rVV10": 0.76, "r²SCAN": 0.77, "PBEsol": 0.72, "LDA": 0.71}], "agreement": {"margin": 0.05, "all methods": {"on_each_member's_sign": {"agree": 1, "disagree": 0, "too_close_to_tell": 1}, "on_each_pair's_order": {"agree": 1, "disagree": 0}}, "r²SCAN against r²SCAN+rVV10": {"on_each_member's_sign": {"agree": 1, "disagree": 0, "too_close_to_tell": 1}, "on_each_pair's_order": {"agree": 1, "disagree": 0}, "mean_difference": 0.005, "mean_absolute_difference_as_percent_of_the_mean_size": 1.3, "mean_absolute_difference_in_changes_between_members_as_percent_of_their_mean_size": 1.3}, "PBEsol against r²SCAN+rVV10": {"on_each_member's_sign": {"agree": 1, "disagree": 0, "too_close_to_tell": 1}, "on_each_pair's_order": {"agree": 1, "disagree": 0}, "mean_difference": -0.02, "mean_absolute_difference_as_percent_of_the_mean_size": 5.3, "mean_absolute_difference_in_changes_between_members_as_percent_of_their_mean_size": 5.3}, "LDA against r²SCAN+rVV10": {"on_each_member's_sign": {"agree": 1, "disagree": 0, "too_close_to_tell": 1}, "on_each_pair's_order": {"agree": 1, "disagree": 0}, "mean_difference": -0.025, "mean_absolute_difference_as_percent_of_the_mean_size": 6.6, "mean_absolute_difference_in_changes_between_members_as_percent_of_their_mean_size": 6.6}}}]}